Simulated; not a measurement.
{"formula": "ZrF4", "space_group": "P4_2/m", "property": "refractive index and optical absorption", "method": {"name": "r²SCAN by independent particles, moved to HSE06's gap, without excitons, local fields, phonons or spin–orbit coupling", "program": "dft", "known_error": "In our tests on 54 crystals with direct gaps over 1.2 eV, it missed the refractive index measured below the gap by 3% on average, while Abbe numbers were about a quarter too high, and absorption near the edge was often only half the measured."}, "notes": ["The onsets rest on HSE06's gap, which is too narrow in such halides, and leave out excitons, which lower a real edge and so take back part of that error. In our tests on five, that gap lay from 1.5 eV under the measured edge of absorption to 0.3 above it.", "The remaining notes are on the crystal's structure and ground state.", "The gap of a halide in r²SCAN is typically 25 to 35% too narrow, by our tests."], "structure": {"cell": {"a": 7.917, "c": 7.73}, "sites": [["Zr", "8k", 0.1804, 0.3173, 0.2301], ["F", "4i", 0, 0.5, 0.2982], ["F", "4j", 0.1646, 0.4617, 0], ["F", "4j", 0.2082, 0.1715, 0], ["F", "4j", 0.3188, 0.8046, 0], ["F", "8k", 0.0597, 0.7886, 0.1928], ["F", "8k", 0.2968, 0.5638, 0.2871]], "relaxed_in": "r²SCAN", "starting_structure": "a measured one from the Crystallography Open Database"}, "values": {"refractive_index_at_long_wavelengths": 1.6, "electronic_permittivity": 2.57, "refractive_index_at_589_nm": 1.61, "refractive_index_at_589_nm_by_polarisation": {"across c": 1.62, "along c": 1.61}, "birefringence_at_long_wavelengths": 0.007, "birefringence_at_589_nm": 0.008, "abbe_number": 74, "onset_of_direct_absorption_at_1_per_μm_eV": 8.07, "onset_above_band_gap_eV": 0.65, "onset_of_direct_absorption_at_10_per_μm_eV": 8.58, "direct_absorption_at_589_nm_per_μm": 0, "efficiency_of_an_ideal_solar_cell_0.5_μm_thick_by_direct_absorption_percent": 0.0}, "measured": ["Measured on ZrF4 (monoclinic, C2/c): refractive index 1.59 (at 589 nm, single value).", "Measured on ZrF4 (phase not stated): refractive index 1.59 (monoclinic).", "Measured on ZrF4 (monoclinic, C2/c): refractive index 1.59 (at 589 nm)."], "ground_state": {"method": "r²SCAN", "program": "dft", "energy_above_hull_meV_per_atom": 0, "magnetic_order": "none"}, "notes_on_the_results": {"notes": ["Every transition is moved up by 1.59 eV, which makes the least direct gap 7.41 eV, as in HSE06. That is also its band gap.", "The transition across r²SCAN's least direct gap, at M, is forbidden or nearly so: its Kane energy 2|p|²/m is under 0.01 eV. The first transition at that point whose mean Kane energy is 1 eV or more lies 1.42 eV higher.", "Direct absorption that is under 1 per μm, but can still matter in a thick piece, begins at the least direct gap of 7.41 eV.", "Some polarisation reaches 1 per μm at 8.04 eV, and at 8.24 eV all of them do, a spread of 0.20 eV. By axis, it is first reached at 8.04 eV across c and 8.24 eV along c.", "Up to 14 eV, the mean ε₂, smoothed, has a peak of 4.2 at 12.3 eV."]}, "run_times": {"this_property": ["HSE06 single point with band energies (40 atoms, 3×3×3 k-mesh, bands at 6 k-points): 57 s on 16 vCPUs (AMD EPYC).", "r²SCAN single point with independent-particle optics, 2 runs (40 atoms, 36 k-points): 42 s (1 k-point for the optics, 117 empty bands) and 17 min (156 empty bands) on 4 vCPUs (AMD EPYC).", "Together these used 88 vCPU-minutes."]}}